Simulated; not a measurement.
{"series": "Guests making the same hops into vacancies of amorphous Ni₅₀Zr₅₀, in which only the guest changes", "guest": "Al", "host": "amorphous Ni₅₀Zr₅₀", "what": "One Al atom on a site of Ni or Zr, hopping into a vacancy of that site's element beside it. A real glass needn't diffuse by vacancies, which can close up, above all when it's warm.", "method": "Plane-wave PAW DFT in our DFT code, in neutral cells at the host's own lattice, with a Gaussian smearing of 0.1 eV and no vibrational terms. r²SCAN relaxed the atoms to about 0.025 eV/Å, and ran climbing-image elastic bands to 0.06, at the one k-point (¼, ¼, ¼) and without the program's default test that a top has only one unstable direction. Its energies are single points with a search for lower electronic states, on a shifted 2×2×2 mesh, with a smooth cutoff centred on 510 eV, and are extrapolated to no smearing. PBEsol and RPBE have the same structures, scaled to the host's volume in that functional, with no relaxation or search of their own, so a very low barrier can come out negative. They start from r²SCAN's state, or for a foreign guest from V to Ni afresh, with a moment on it.", "search": "The learned potential PET-MAD-S 1.6 tried 96 random vacancies, each with up to three of its nearest like atoms. 54 stayed open at both ends of a hop with a barrier, and each took its easiest such hop. r²SCAN ran 12 of them for the host's own atom, and these are among those that it confirmed. So they aren't a fair sample of all its sites, and probably favour that atom over a guest. A guest starts from that atom's band. The potential also relaxed three bowed paths for it, and r²SCAN ran the lowest that went another way, if that was about as low. Other neighbours' hops, and the vacancy's way back round the guest, weren't tried.", "definitions": "The substitution energy is that of exchanging a host atom for the guest, with both elements as reservoirs. It and the binding count from any lower state to which the host relaxed once its atom was put back (host_settled_by_eV). A vacancy's formation energy is against its own element too. The binding is positive where the guest makes the vacancy cheaper to form. The barrier is the path's top over its start. The activation over the host's own atom is the guest's barrier, less that atom's on the same hop and less the binding. An element's reference is its crystal, relaxed in each functional: face-centred cubic Al; face-centred cubic Ni (μB an atom: 0.7 in r²SCAN, 0.6 in PBEsol, 0.7 in RPBE); hexagonal close-packed Zr. A rate is (kT/h) exp(−barrier/kT), with that prefactor assumed, for a guest that is already at the start. It ignores the hop back, and so is no rate of diffusion. Neighbours lie within 0.45 Å of the sum of the two covalent radii. Charges and volumes are Bader's, and are null where the program warned of unstable basins at or beside the guest, and for Be, whose charges proved erratic. Moments are Hirshfeld's, and in a host that is otherwise no magnet a small one on the cell alone may be an artefact. atoms_near lists those within 3.6 Å of the guest, by their x, y and z from it in Å. band is at the one k-point, and gives each image's distance of the guest from its start in Å, and its energy in eV. Of the other bands, an unfinished one was usually stopped as too high, so its top is no saddle, and one to no well ends under 0.05 eV below its top. band's_warnings are the program's own codes. estimated_change_at_a_relaxed_volume_eV comes from the pressures and the bulk modulus, and isn't included in any value.", "lab_check": "This missed its check. In 14 cases in glasses of metals alone, changes between guests in the main method's mean activation over the host's own atom were set against those in measured activation energies of diffusion (Hahn et al., 1987; Dörner and Mehrer, 1991; Sharma et al., 1994; Faupel et al., 2003). They were off by a mean of 0.28 eV, or 99% of their measured size, and 3 of the 6 over 0.3 eV had the right sign. No barrier, binding, substitution energy or vacancy's energy was checked by itself.", "known_errors": "Sites differ, and one guest's barriers in one host scatter by a median 60% of their mean. A missed path leaves a barrier too high. Twice as many bowed paths from another seed moved 48 barriers by a mean of 0.000 eV (0.0% of their mean size). Going from the one k-point to the mesh moved 1309 barriers of voids and vacancies by a mean of 0.05 eV (5% of their mean size), and a 3×3×3 mesh then moved 16 voids' barriers by a mean of 0.02 eV (1% of their mean size). VASP's r²SCAN, on the same structures, differed from 23 barriers by a mean of 0.005 eV (0.5% of their mean size). The test of a top's order left 13 voids' barriers unchanged, 12 of them in metallic glasses. Three more, in trial cells of nitrides, gave no comparison, as the repeat found a lower start. No larger cell was tried.", "the_host": {"cells": "3 periodic cells with no surface, chosen from four or five for a low energy and no strong Bragg peak, though so small a cell can be partly ordered or demixed. Learned potentials quenched them from the melt (NEP89, under 1 GPa, at about 1, 20 and 30 K/ps). The learned PET-MAD-S 1.6 annealed each briefly and kept whichever of 380 or more local disturbances, swaps of unlike atoms among them, lowered it, and r²SCAN relaxed it to about zero stress. Such a glass can still settle further, and a deposited film can be more porous, less pure or crystalline.", "atoms_in_a_cell": {"Ni": 50, "Zr": 50}, "in_r²SCAN_without_spin": {"density_g_cm3": 7.52, "one_cell's_rough_bulk_modulus_GPa": 140, "states_at_the_Fermi_level_per_eV_and_atom": 0.84, "mean_Bader_charges_e": {"Ni": -1.28, "Zr": 1.28}}}, "over_the_hops": {"on_Ni_sites": {"substitution_energy_eV": {"count": 2, "mean": {"r²SCAN": 0.42, "PBEsol": 0.49, "RPBE": 0.44}, "r²SCAN's_range": [0.32, 0.53], "r²SCAN's_standard_error": 0.11, "methods'_agreement_beyond_0.05_eV": {"on_each_member's_sign": {"agree": 2, "disagree": 0}, "on_each_pair's_order": {"agree": 1, "disagree": 0}}}, "binding_to_the_vacancy_eV": {"count": 2, "mean": {"r²SCAN": 0.26, "PBEsol": 0.22, "RPBE": 0.16}, "r²SCAN's_range": [0.04, 0.49], "r²SCAN's_standard_error": 0.22, "methods'_agreement_beyond_0.05_eV": {"on_each_member's_sign": {"agree": 1, "disagree": 0, "too_close_to_tell": 1}, "on_each_pair's_order": {"agree": 1, "disagree": 0}}}, "barrier_eV": {"count": 2, "mean": {"r²SCAN": 0.45, "PBEsol": 0.38, "RPBE": 0.41}, "r²SCAN's_range": [0.32, 0.57], "r²SCAN's_standard_error": 0.12, "methods'_agreement_beyond_0.05_eV": {"on_each_member's_sign": {"agree": 2, "disagree": 0}, "on_each_pair's_order": {"agree": 1, "disagree": 0}}}, "activation_over_the_host's_own_atom_eV": {"count": 2, "mean": {"r²SCAN": -0.2, "PBEsol": -0.25, "RPBE": -0.14}, "r²SCAN's_range": [-0.34, -0.07], "r²SCAN's_standard_error": 0.14, "methods'_agreement_beyond_0.05_eV": {"on_each_member's_sign": {"agree": 1, "disagree": 0, "too_close_to_tell": 1}, "on_each_pair's_order": {"agree": 1, "disagree": 0}}}}, "on_Zr_sites": {"substitution_energy_eV": {"count": 2, "mean": {"r²SCAN": -0.71, "PBEsol": -0.62, "RPBE": -0.61}, "r²SCAN's_range": [-0.73, -0.69], "r²SCAN's_standard_error": 0.02, "methods'_agreement_beyond_0.05_eV": {"on_each_member's_sign": {"agree": 2, "disagree": 0}, "on_each_pair's_order": {"agree": 0, "disagree": 0, "too_close_to_tell": 1}}}, "binding_to_the_vacancy_eV": {"count": 2, "mean": {"r²SCAN": -0.15, "PBEsol": -0.08, "RPBE": -0.07}, "r²SCAN's_range": [-0.2, -0.1], "r²SCAN's_standard_error": 0.05, "methods'_agreement_beyond_0.05_eV": {"on_each_member's_sign": {"agree": 1, "disagree": 0, "too_close_to_tell": 1}, "on_each_pair's_order": {"agree": 1, "disagree": 0}}}, "barrier_eV": {"count": 2, "mean": {"r²SCAN": 0.31, "PBEsol": 0.32, "RPBE": 0.32}, "r²SCAN's_range": [0.23, 0.38], "r²SCAN's_standard_error": 0.07, "methods'_agreement_beyond_0.05_eV": {"on_each_member's_sign": {"agree": 2, "disagree": 0}, "on_each_pair's_order": {"agree": 1, "disagree": 0}}}, "activation_over_the_host's_own_atom_eV": {"count": 2, "mean": {"r²SCAN": 0.31, "PBEsol": 0.22, "RPBE": 0.22}, "r²SCAN's_range": [0.29, 0.33], "r²SCAN's_standard_error": 0.02, "methods'_agreement_beyond_0.05_eV": {"on_each_member's_sign": {"agree": 2, "disagree": 0}, "on_each_pair's_order": {"agree": 0, "disagree": 0, "too_close_to_tell": 1}}}}}, "hops": [{"hop": 1, "cell": 1, "between_sites_of": "Ni", "doubts": ["Some of these results are doubtful; see the notes after them."], "barrier_eV": {"r²SCAN": 0.32, "PBEsol": 0.23, "RPBE": 0.26}, "end_over_start_eV": {"r²SCAN": 0.22, "PBEsol": 0.2, "RPBE": 0.17}, "substitution_energy_eV": {"r²SCAN": 0.32, "PBEsol": 0.42, "RPBE": 0.36}, "binding_to_the_vacancy_eV": {"r²SCAN": 0.49, "PBEsol": 0.46, "RPBE": 0.32}, "activation_over_the_host's_own_atom_eV": {"r²SCAN": -0.34, "PBEsol": -0.47, "RPBE": -0.28}, "barrier_of_the_host's_own_atom_eV": {"r²SCAN": 0.18, "PBEsol": 0.24, "RPBE": 0.22}, "vacancy's_formation_energy_with_no_guest_eV": {"r²SCAN": 1.71, "PBEsol": 1.78, "RPBE": 1.68}, "log10_of_the_hop's_rate_per_s": {"100 °C": {"r²SCAN": 8.5, "PBEsol": 9.8, "RPBE": 9.4, "spread": 1.3}, "400 °C": {"r²SCAN": 10.7, "PBEsol": 11.5, "RPBE": 11.2, "spread": 0.8}}, "in_r²SCAN": {"with_no_vacancy": {"distance_from_the_site_Å": 0.1, "neighbours": {"Ni": {"count": 2, "shortest_Å": 2.38, "mean_Å": 2.46}, "Zr": {"count": 8, "shortest_Å": 2.75, "mean_Å": 2.95}}, "charge_e": -0.27, "volume_Å³": 17.5, "moment_μB": 0.0}, "at_the_start": {"neighbours": {"Ni": {"count": 2, "shortest_Å": 2.46, "mean_Å": 2.51}, "Zr": {"count": 8, "shortest_Å": 2.92, "mean_Å": 3.02}}, "charge_e": -0.23, "volume_Å³": 19.2, "moment_μB": 0.0, "atoms_near": "Ni -1.47 -1.80 0.80; Ni 0.91 1.57 1.81; Zr 1.34 2.54 -0.51; Zr -1.65 -1.44 -1.93; Zr 2.89 -0.46 0.11; Zr 1.09 -2.51 -1.08; Zr -2.16 2.01 0.50; Zr -0.93 -0.12 2.85; Zr 0.97 -2.30 1.99; Zr -0.38 1.40 -2.93"}, "at_the_top": {"neighbours": {"Ni": {"count": 1, "shortest_Å": 2.49, "mean_Å": 2.49}, "Zr": {"count": 7, "shortest_Å": 2.86, "mean_Å": 3.0}}, "charge_e": -0.5, "volume_Å³": 21.5, "moment_μB": 0.0, "atoms_near": "Ni -0.52 -2.23 0.99; Zr -0.84 -1.93 -1.92; Zr -0.13 -0.31 2.84; Zr 2.11 1.96 -0.43; Zr -1.71 2.08 1.14; Zr 0.32 0.98 -2.85; Ni 1.69 1.46 2.05; Zr 1.70 -2.63 -0.60; Zr -3.11 -0.62 0.56; Zr -2.67 1.08 -2.10"}, "moving_most_across_the_top": "the guest", "at_the_end": {"neighbours": {"Ni": {"count": 1, "shortest_Å": 2.56, "mean_Å": 2.56}, "Zr": {"count": 8, "shortest_Å": 2.78, "mean_Å": 2.97}}, "charge_e": -0.85, "volume_Å³": 22.5, "moment_μB": 0.0}, "jump_Å": 1.35, "neighbours_left_behind": 3, "other_atoms_that_moved_over_1_Å": [], "band": [[0.0, 0.0], [0.1, 0.02], [0.1, 0.07], [0.2, 0.13], [0.4, 0.17], [0.7, 0.24], [0.9, 0.26], [1.0, 0.25], [1.2, 0.2], [1.4, 0.18]], "moved_with_spin": false, "rise_in_the_cell's_pressure_from_start_to_top_GPa": -0.19, "estimated_change_at_a_relaxed_volume_eV": {"barrier": 0.0}}, "notes_on_the_results": {"doubts": ["At the start, a host atom lies over 1 Å from its place in the hop of the host's own atom.", "At the end, the guest lies over 1 Å from its place in the hop of the host's own atom."]}}, {"hop": 2, "cell": 1, "between_sites_of": "Zr", "barrier_eV": {"r²SCAN": 0.38, "PBEsol": 0.4, "RPBE": 0.36}, "end_over_start_eV": {"r²SCAN": -0.2, "PBEsol": -0.21, "RPBE": -0.14}, "substitution_energy_eV": {"r²SCAN": -0.73, "PBEsol": -0.66, "RPBE": -0.63}, "binding_to_the_vacancy_eV": {"r²SCAN": -0.1, "PBEsol": 0.01, "RPBE": 0.0}, "activation_over_the_host's_own_atom_eV": {"r²SCAN": 0.33, "PBEsol": 0.24, "RPBE": 0.17}, "barrier_of_the_host's_own_atom_eV": {"r²SCAN": 0.15, "PBEsol": 0.15, "RPBE": 0.18}, "vacancy's_formation_energy_with_no_guest_eV": {"r²SCAN": 2.95, "PBEsol": 3.17, "RPBE": 2.8}, "log10_of_the_hop's_rate_per_s": {"100 °C": {"r²SCAN": 7.7, "PBEsol": 7.5, "RPBE": 8.1, "spread": 0.6}, "400 °C": {"r²SCAN": 10.3, "PBEsol": 10.1, "RPBE": 10.5, "spread": 0.4}}, "in_r²SCAN": {"with_no_vacancy": {"distance_from_the_site_Å": 0.2, "neighbours": {"Ni": {"count": 4, "shortest_Å": 2.45, "mean_Å": 2.53}, "Zr": {"count": 7, "shortest_Å": 2.99, "mean_Å": 3.13}}, "charge_e": 1.07, "volume_Å³": 11.5, "moment_μB": 0.0}, "at_the_start": {"neighbours": {"Ni": {"count": 4, "shortest_Å": 2.43, "mean_Å": 2.54}, "Zr": {"count": 6, "shortest_Å": 2.93, "mean_Å": 3.13}}, "charge_e": 1.1, "volume_Å³": 12.4, "moment_μB": 0.0, "atoms_near": "Ni 2.15 0.46 1.03; Ni -2.48 0.09 -0.23; Ni 1.05 2.24 -0.59; Ni 0.82 -1.88 -1.71; Zr -1.71 -1.95 -1.36; Zr -1.61 2.56 -0.31; Ni -0.12 -2.99 0.57; Zr 2.52 0.25 -1.76; Zr 2.28 -2.08 0.55; Zr -1.94 -1.82 1.81; Zr 0.75 -0.20 3.30; Zr 0.91 2.72 1.91; Ni -1.72 2.09 2.25"}, "at_the_top": {"neighbours": {"Ni": {"count": 3, "shortest_Å": 2.41, "mean_Å": 2.46}, "Zr": {"count": 4, "shortest_Å": 2.91, "mean_Å": 3.03}}, "charge_e": 1.12, "volume_Å³": 13.8, "moment_μB": 0.0, "atoms_near": "Ni 1.28 1.89 0.76; Ni -2.27 -0.26 0.92; Ni 1.03 -2.22 -0.43; Zr 2.86 -0.12 -0.48; Zr -1.54 -2.48 0.09; Zr -1.42 2.28 1.19; Ni 2.31 0.05 2.29; Zr -2.76 1.16 -1.54"}, "moving_most_across_the_top": "the guest", "at_the_end": {"neighbours": {"Ni": {"count": 4, "shortest_Å": 2.34, "mean_Å": 2.49}, "Zr": {"count": 5, "shortest_Å": 2.91, "mean_Å": 3.09}}, "charge_e": 0.86, "volume_Å³": 13.6, "moment_μB": 0.0}, "jump_Å": 3.61, "neighbours_left_behind": 8, "other_atoms_that_moved_over_1_Å": ["Zr 1.2", "Ni 1.0"], "band": [[0.0, 0.0], [0.3, 0.08], [1.4, 0.4], [2.2, 0.19], [3.0, -0.05], [3.4, -0.12], [3.6, -0.26], [3.6, -0.34]], "other_bands'_tops_eV": ["0.40"], "moved_with_spin": false, "rise_in_the_cell's_pressure_from_start_to_top_GPa": 0.05, "estimated_change_at_a_relaxed_volume_eV": {"barrier": 0.0}}, "notes_on_the_results": {"doubts": ["At the end, a host atom lies over 1 Å from its place in the hop of the host's own atom."]}}, {"hop": 3, "cell": 2, "between_sites_of": "Zr", "barrier_eV": {"r²SCAN": 0.23, "PBEsol": 0.23, "RPBE": 0.28}, "end_over_start_eV": {"r²SCAN": -0.24, "PBEsol": -0.2, "RPBE": -0.15}, "substitution_energy_eV": {"r²SCAN": -0.69, "PBEsol": -0.58, "RPBE": -0.59}, "binding_to_the_vacancy_eV": {"r²SCAN": -0.2, "PBEsol": -0.17, "RPBE": -0.15}, "activation_over_the_host's_own_atom_eV": {"r²SCAN": 0.29, "PBEsol": 0.19, "RPBE": 0.27}, "barrier_of_the_host's_own_atom_eV": {"r²SCAN": 0.14, "PBEsol": 0.2, "RPBE": 0.16}, "vacancy's_formation_energy_with_no_guest_eV": {"r²SCAN": 1.67, "PBEsol": 1.68, "RPBE": 1.5}, "log10_of_the_hop's_rate_per_s": {"100 °C": {"r²SCAN": 9.7, "PBEsol": 9.8, "RPBE": 9.1, "spread": 0.7}, "400 °C": {"r²SCAN": 11.4, "PBEsol": 11.4, "RPBE": 11.1, "spread": 0.3}}, "in_r²SCAN": {"with_no_vacancy": {"distance_from_the_site_Å": 0.1, "neighbours": {"Ni": {"count": 6, "shortest_Å": 2.5, "mean_Å": 2.62}, "Zr": {"count": 6, "shortest_Å": 2.85, "mean_Å": 3.05}}, "charge_e": 0.79, "volume_Å³": 12.1, "moment_μB": 0.0}, "at_the_start": {"neighbours": {"Ni": {"count": 5, "shortest_Å": 2.42, "mean_Å": 2.57}, "Zr": {"count": 4, "shortest_Å": 2.85, "mean_Å": 2.95}}, "charge_e": 0.78, "volume_Å³": 12.6, "moment_μB": 0.0, "atoms_near": "Ni 0.47 -1.78 1.57; Ni 0.27 2.03 -1.44; Ni 2.31 0.76 -0.70; Ni 1.77 0.47 1.85; Ni -1.59 -2.25 -0.34; Zr 0.37 2.48 1.36; Zr 0.79 -2.32 -1.49; Ni 0.78 -0.06 -2.79; Zr -1.92 -0.07 -2.18; Zr -2.93 -0.55 1.05; Zr -2.44 2.39 -0.06; Zr 2.99 -1.64 0.87; Ni -2.05 1.59 2.40"}, "at_the_top": {"neighbours": {"Ni": {"count": 4, "shortest_Å": 2.31, "mean_Å": 2.49}, "Zr": {"count": 4, "shortest_Å": 2.83, "mean_Å": 3.05}}, "charge_e": 1.08, "volume_Å³": 12.0, "moment_μB": 0.0, "atoms_near": "Ni 1.29 -1.85 0.47; Ni 2.34 0.52 0.67; Ni -1.47 1.66 1.16; Ni -1.13 -1.91 -1.43; Zr -2.80 -0.29 -0.27; Zr 1.15 2.60 -0.09; Zr -0.94 0.40 -3.02; Ni 2.54 0.59 -1.92; Zr 1.36 -1.90 -2.38; Zr -1.88 2.68 -1.13; Zr 0.05 1.64 3.16; Ni 0.10 -2.39 2.67"}, "moving_most_across_the_top": "the guest", "at_the_end": {"neighbours": {"Ni": {"count": 5, "shortest_Å": 2.34, "mean_Å": 2.53}, "Zr": {"count": 5, "shortest_Å": 2.93, "mean_Å": 3.08}}, "charge_e": 1.03, "volume_Å³": 11.9, "moment_μB": 0.0}, "jump_Å": 2.8, "neighbours_left_behind": 5, "other_atoms_that_moved_over_1_Å": [], "band": [[0.0, 0.0], [0.3, 0.03], [0.7, 0.06], [1.0, 0.23], [1.4, 0.28], [1.8, 0.23], [2.4, -0.07], [2.8, -0.18]], "moved_with_spin": false, "rise_in_the_cell's_pressure_from_start_to_top_GPa": 0.19, "estimated_change_at_a_relaxed_volume_eV": {"barrier": 0.03}}}, {"hop": 4, "cell": 3, "between_sites_of": "Ni", "barrier_eV": {"r²SCAN": 0.57, "PBEsol": 0.54, "RPBE": 0.56}, "end_over_start_eV": {"r²SCAN": -0.18, "PBEsol": -0.06, "RPBE": -0.02}, "substitution_energy_eV": {"r²SCAN": 0.53, "PBEsol": 0.57, "RPBE": 0.52}, "binding_to_the_vacancy_eV": {"r²SCAN": 0.04, "PBEsol": -0.01, "RPBE": -0.01}, "activation_over_the_host's_own_atom_eV": {"r²SCAN": -0.07, "PBEsol": -0.04, "RPBE": 0.0}, "barrier_of_the_host's_own_atom_eV": {"r²SCAN": 0.6, "PBEsol": 0.59, "RPBE": 0.57}, "vacancy's_formation_energy_with_no_guest_eV": {"r²SCAN": 1.24, "PBEsol": 1.26, "RPBE": 1.25}, "log10_of_the_hop's_rate_per_s": {"100 °C": {"r²SCAN": 5.2, "PBEsol": 5.6, "RPBE": 5.3, "spread": 0.4}, "400 °C": {"r²SCAN": 8.9, "PBEsol": 9.1, "RPBE": 8.9, "spread": 0.2}}, "host_settled_by_eV": {"r²SCAN": 0.12}, "in_r²SCAN": {"with_no_vacancy": {"distance_from_the_site_Å": 0.2, "neighbours": {"Ni": {"count": 2, "shortest_Å": 2.69, "mean_Å": 2.71}, "Zr": {"count": 8, "shortest_Å": 2.74, "mean_Å": 2.87}}, "charge_e": -0.85, "volume_Å³": 19.8, "moment_μB": 0.0}, "at_the_start": {"neighbours": {"Ni": {"count": 1, "shortest_Å": 2.61, "mean_Å": 2.61}, "Zr": {"count": 8, "shortest_Å": 2.77, "mean_Å": 2.88}}, "charge_e": -1.07, "volume_Å³": 22.5, "moment_μB": 0.0, "atoms_near": "Ni 0.16 2.46 0.85; Zr 2.16 1.04 -1.39; Zr -2.51 -0.95 -0.81; Zr 0.67 -2.60 -0.80; Zr -1.95 1.25 1.59; Zr 1.90 0.85 1.91; Zr -1.00 2.16 -1.72; Zr -1.16 -2.00 1.82; Zr 0.11 -0.53 -3.12"}, "at_the_top": {"neighbours": {"Zr": {"count": 9, "shortest_Å": 2.72, "mean_Å": 3.02}}, "charge_e": -1.1, "volume_Å³": 24.2, "moment_μB": 0.0, "atoms_near": "Zr 1.06 2.46 0.47; Zr -0.55 -1.30 -2.43; Zr -2.57 -1.13 0.35; Zr 0.82 -1.24 2.42; Zr 2.68 -0.39 -1.45; Zr -2.47 1.88 -0.08; Zr 0.75 1.93 -2.50; Zr -0.30 -3.26 0.11; Zr -1.64 0.75 2.74; Ni 1.19 1.36 2.78; Ni 3.00 0.21 1.45"}, "moving_most_across_the_top": "the guest", "at_the_end": {"neighbours": {"Ni": {"count": 3, "shortest_Å": 2.65, "mean_Å": 2.73}, "Zr": {"count": 7, "shortest_Å": 2.82, "mean_Å": 2.98}}, "charge_e": -0.5, "volume_Å³": 19.9, "moment_μB": 0.0}, "jump_Å": 3.38, "neighbours_left_behind": 6, "other_atoms_that_moved_over_1_Å": [], "band": [[0.0, 0.0], [0.2, 0.15], [0.8, 0.21], [1.4, 0.46], [2.0, 0.58], [2.4, 0.53], [2.8, 0.46], [3.1, 0.22], [3.3, 0.05], [3.4, -0.04]], "moved_with_spin": false, "rise_in_the_cell's_pressure_from_start_to_top_GPa": 0.06, "estimated_change_at_a_relaxed_volume_eV": {"barrier": 0.0}}}], "run_times": ["r²SCAN relaxations and elastic bands in our DFT code, for a hop into a vacancy, 3 runs (99 atoms): 35 to 52 s each on one H200.", "searches for lower electronic states, and single points in r²SCAN, PBEsol and RPBE, in our DFT code, 11 runs (99 to 100 atoms): 38 to 144 s each on one H200.", "a search for paths on the learned potential PET-MAD-S 1.6, 4 runs (99 atoms): 285 to 1,083 s each on 4 vCPUs (AMD EPYC, Intel Xeon).", "r²SCAN relaxations and elastic bands in our DFT code, for a hop into a vacancy, 4 runs (99 atoms): 547 to 1,400 s each on 16 vCPUs (AMD EPYC, Intel Xeon).", "r²SCAN relaxations in our DFT code, of a guest on the host's site, 4 runs (100 atoms): 210 to 287 s each on 8 vCPUs (AMD EPYC, Intel Xeon).", "searches for lower electronic states, and single points in r²SCAN, PBEsol and RPBE, in our DFT code, 5 runs (100 atoms): 1,245 to 1,947 s each on 16 vCPUs (AMD EPYC, Intel Xeon).", "r²SCAN relaxations and elastic bands in our DFT code, for a hop into a vacancy (99 atoms): 28 s on one H100.", "r²SCAN relaxation of an element's crystal in our DFT code, 3 runs (1 to 2 atoms): 6 to 12 s each on 8 vCPUs (AMD EPYC).", "PBEsol relaxation of an element's crystal in our DFT code, 3 runs (1 to 2 atoms): 5 to 8 s each on 8 vCPUs (AMD EPYC).", "RPBE relaxation of an element's crystal in our DFT code, 3 runs (1 to 2 atoms): 6 to 9 s each on 8 vCPUs (AMD EPYC)."]}